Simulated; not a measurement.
{"formula": "KYCuBr5", "space_group": "C2/c", "property": "Bader charges", "method": {"name": "r²SCAN+rVV10, with Bader's analysis of the density", "program": "our DFT code", "known_error": "In our tests on over 100 crystals, our DFT code's and VASP's mean charges of an element differed by 0.01 e in the median, and by about 0.3 e at most, in perchlorates, where our DFT code's match a calculation with all the electrons."}, "notes": ["A Bader charge is not an oxidation state: in a salt it's usually smaller, and in an alloy it also counts how the atoms share the space.", "Our own script averages the atoms' charges, and gives any maximum of the density on a bond between two like atoms of a non-metal or metalloid to those atoms.", "The remaining notes are on the crystal's structure and ground state.", "r²SCAN binds monovalent Cu in halides too weakly against divalent Cu and the metal, by 0.3 to 0.5 eV for each Cu atom in our tests against measurement. So it makes the real CuCl, CuBr and CuI unstable, and halides with less Cu too stable.", "r²SCAN+rVV10 puts Cu's and Ag's filled d levels too high, so such a compound's gap is typically 1 to 2 eV too narrow, and can close."], "values": {"mean_charges_e": {"K": 0.86, "Y": 2.08, "Cu": 0.56, "Br": -0.7}, "mean_basin_volumes_Å3": {"K": 22.9, "Y": 14.8, "Cu": 16.0, "Br": 39.6}}, "structure": {"cell": {"a": 8.933, "b": 12.011, "c": 10.123, "beta": 111.55}, "sites": [["K", "4e", 0, 0.3686, 0.25], ["Y", "4a", 0, 0, 0], ["Cu", "4e", 0, 0.6855, 0.25], ["Br", "4e", 0, 0.0962, 0.25], ["Br", "8f", 0.1287, 0.2027, 0.6226], ["Br", "8f", 0.1871, 0.423, 0.9484]], "relaxed_in": "r²SCAN+rVV10", "starting_structure": "a calculated one from the Alexandria database"}, "ground_state": {"method": "r²SCAN+rVV10", "program": "our DFT code", "energy_above_hull_meV_per_atom": 52, "magnetic_order": "none"}, "run_times": {"this_property": ["Our DFT code, r²SCAN+rVV10 single point with Bader charges (16 atoms, 84 k-points): 8 s on 16 vCPUs (AMD EPYC)."]}}